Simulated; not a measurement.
{"formula": "Rb6Cl5F", "space_group": "C2/m", "property": "effective masses", "method": {"name": "r²SCAN+rVV10 without spin–orbit coupling or phonons, as the bare bands' conductivity masses, averaged over each edge's carriers at 300 K", "program": "The DFT code and BoltzTraP2 26.3.1", "known_error": "We have no test on bands as narrow as its holes', whose masses depend strongly on the functional, and whose real carriers often hop as small polarons, while in our tests the electrons' masses of 12 semiconductors were 8% off HSE06's."}, "notes": ["A carrier's mass is the harmonic mean over directions.", "The distance to the next band is the least at one k-point, among the states within 0.1 eV of the edge.", "The remaining notes are on the crystal's structure and ground state.", "The gap of a halide in r²SCAN+rVV10 is typically 25 to 35% too narrow, by our tests."], "structure": {"cell": {"a": 7.84, "b": 13.568, "c": 7.819, "beta": 109.66}, "sites": [["Rb", "4i", 0.2733, 0, 0.7353], ["Rb", "8j", 0.2323, 0.3457, 0.7351], ["Cl", "2a", 0, 0, 0], ["Cl", "4g", 0, 0.3263, 0], ["Cl", "4h", 0, 0.1654, 0.5], ["F", "2d", 0, 0.5, 0.5]], "relaxed_in": "r²SCAN+rVV10", "starting_structure": "a calculated one from the Alexandria database"}, "values": {"electron_mass_mₑ": 0.44, "electron_masses_by_direction_mₑ": {"at 10° from the normal to the ab plane": 0.45, "across that direction": 0.44}, "electron_density_of_states_mass_mₑ": 0.44, "effective_density_of_conduction_states_at_300_K_per_cm3": 7.3e+18, "conduction_bottom_at": "Γ", "distance_to_the_next_conduction_band_eV": 1.89, "hole_mass_mₑ": 5.5, "hole_masses_by_direction_mₑ": {"along [10−1]": 4.5, "along b": 5.8, "along [101]": 6.6}, "hole_density_of_states_mass_mₑ": 9.0, "effective_density_of_valence_states_at_300_K_per_cm3": 6.7e+20, "valence_top_at": "Γ", "distance_to_the_next_valence_band_eV": 0.0}, "ground_state": {"method": "r²SCAN+rVV10", "program": "dft", "energy_above_hull_meV_per_atom": 30, "magnetic_order": "none"}, "notes_on_the_results": {"notes": ["Two bands meet at the valence top, to within 5 meV."]}, "run_times": {"this_property": ["r²SCAN+rVV10 single point with band energies, 5 runs (12 atoms, 3×3×3 k-mesh): from 8 s (bands at 46 k-points) to 29 s (bands at 320 k-points) on 16 vCPUs (Intel Xeon), summing to 84 s.", "BoltzTraP2, band interpolation and Boltzmann transport (12 atoms, 13 bands, 486 irreducible k-points): 6 s on 4 vCPUs (Intel Xeon).", "Together these used 23 vCPU-minutes."]}}